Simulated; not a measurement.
{"formula": "Na2Ag2CdBr6", "space_group": "C2/m", "property": "spin–orbit splittings at the band edges", "method": {"name": "r²SCAN with spin–orbit coupling", "program": "dft", "known_error": "In our tests on 11 semiconductors with no atom heavier than tellurium, r²SCAN's split-off energies were typically 5% under the measured ones (in Carrier and Wei, arXiv:cond-mat/0403409), while its gaps are usually too narrow, and its spin splittings have had only one test against measurement (Sakano et al., arXiv:1205.3005)."}, "notes": ["The bands, and so the gap, were made self-consistent with spin–orbit coupling, with no atom moved.", "The crystal has an inversion, which with time reversal keeps every level twofold, so no band's spins are split.", "Coordinates of k are in the reciprocal axes of the conventional cell.", "The remaining notes are on the crystal's structure and ground state.", "r²SCAN+rVV10 puts Cu's and Ag's filled d levels too high, so such a compound's gap is typically 1 to 2 eV too narrow, and can close."], "structure": {"cell": {"a": 7.133, "b": 12.305, "c": 6.943, "beta": 109.45}, "sites": [["Na", "4g", 0, 0.3328, 0], ["Ag", "4h", 0, 0.171, 0.5], ["Cd", "2a", 0, 0, 0], ["Br", "4i", 0.2347, 0, 0.759], ["Br", "8j", 0.2402, 0.1621, 0.2528]], "relaxed_in": "r²SCAN+rVV10", "starting_structure": "a calculated one from the Alexandria database"}, "values": {"r²SCAN_gap_without_the_coupling_eV": 2.49, "r²SCAN_gap_with_the_coupling_eV": 2.46, "valence_top_at": "near k = (0.47, 0, 0.31)", "conduction_bottom_at": "Γ", "valence_spin_splitting_meV": 0, "valence_spin_splitting_coefficient_α_eV_Å": 0, "conduction_spin_splitting_meV": 0, "conduction_spin_splitting_coefficient_α_eV_Å": 0}, "ground_state": {"method": "r²SCAN+rVV10", "program": "dft", "energy_above_hull_meV_per_atom": 21, "magnetic_order": "none"}, "notes_on_the_results": {"notes": ["Without the coupling, neither edge is a threefold level that lies clear of the other bands, so no split-off energy is given."]}, "run_times": {"this_property": ["r²SCAN single point, 2 runs (11 atoms): 8 s (135 k-points) and 18 s (36 k-points) on 4 vCPUs.", "r²SCAN single point with band energies (11 atoms, 36 k-points, bands at 65 k-points): 12 s on 16 vCPUs (Intel Xeon).", "r²SCAN single point with band energies (11 atoms, 36 k-points, bands at 32 k-points): 19 s on 4 vCPUs (Intel Xeon).", "r²SCAN+SOC single point with band energies (11 atoms, 36 k-points, with a search for the band edges over many further k-points): 10 s on 16 vCPUs (AMD EPYC).", "Together these used 8.9 vCPU-minutes."]}}